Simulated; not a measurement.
{"fragment": "SiBrI", "formula": "SiBrI", "face": "tetragonal MoSi₂(110)", "about": "Part of a network of reactions for the thermal atomic layer deposition of MoSi2 on itself. The slab was cut from the crystal at rev-vdW-DF2's lattice (a = 3.215, c = 7.867 Å), and is 6.8 Å thick, with its lowest 50% of atoms held and Mo and Si outermost. In rev-vdW-DF2 its surface energy is 8% above that of the lowest face that was tried, (112), at chemical potentials midway between those of the film's equilibria with its two neighbouring solids. In rev-vdW-DF2's tests of this slab with Cl, CO and an adatom, a finer k-mesh than the energies' moved an energy of adsorption by up to 0.005 eV (0.2%), a wider cell (where the site was the same) by 0.007 eV (0.3%), and more held layers by 0.04 eV (2.1%), where the percentages are of those energies' mean size. The film is taken to be this form of the crystal, though it may grow in another, or be amorphous.", "method": "Plane-wave PAW DFT. rev-vdW-DF2 made the structures and vibrations, from starts that learned potentials proposed, and r²SCAN+rVV10, optB88-vdW and RPBE are single points on those structures. optB88-vdW is close kin to rev-vdW-DF2, so their agreement shows little, and RPBE has no dispersion, so it binds large fragments too weakly. A star marks what is adsorbed. Each fragment is alone in its cell on a clean face, where a film that grows is crowded and rough. Energies are electronic, with no zero-point energy unless they say so. The slab is Mo28Si56, with its lowest 42 atoms held, in a cell of 1.25 nm² by 22.5 Å, with a dipole correction. Its k-mesh is 2×2 shifted for structures and 3×3 for energies, which are extrapolated from a Gaussian smearing of 0.2 eV. Each energy had a search for lower electronic states. rev-vdW-DF2's also tested for a magnet, and the other methods have spin only where it found one. Free molecules and solids were relaxed in rev-vdW-DF2 too, in cells and meshes of their own, and each method has one cutoff for them and the slab. Atoms count as bonded within 1.22 times the sum of their covalent radii plus 0.1 Å, and hollows of different stacking aren't told apart. Wavenumbers are with the slab held still, so by the reduced mass the stretch of a bond to one of its atoms is too low, by up to about half where that atom is much the lighter.", "search": "The learned potential PET-MAD relaxed 112 starts, which were made by docking it at random sites. It then tried 64 changes to the lowest. Another learned potential relaxed 144 more starts. DFT relaxed 5 of the proposed structures.", "known_errors": ["Against 9 binding energies of H, O and small molecules on Ru, Rh and Ir, derived from measurements, the mean absolute error was 0.33 eV (29% of the mean size) in rev-vdW-DF2, 0.49 (43%) in r²SCAN+rVV10, 0.33 (29%) in optB88-vdW and 0.29 (25%) in RPBE. In rev-vdW-DF2, all of them were too strong. RPBE's error is mostly that of NH₃ and two alkanes, which it binds too weakly or not at all. In rev-vdW-DF2, 7 differences between them of over 0.2 eV (0.61 on average) were 25% off, and 100% had the right sign. So rev-vdW-DF2 missed our pass mark (0.2 eV and 25%, with differences under 50% off and 85% right in sign). Trends between faces are barely tested. No measured case had a halogen, a precursor or a large ligand, or was on Mo or a compound.", "A random 75 early fragments were searched again, about three times as hard and from another seed. In rev-vdW-DF2 that found a state over 0.1 eV lower (3% of a mean formation energy) in 6 of them, by at most 0.8 eV. The larger ones among them had had about 50 to 65 starts on PET-MAD, where later ones have 112."], "first_starts_that_became_something_else_on_PET-MAD": {"Br* + I* + Si*": 36, "SiBr* + I*": 16, "SiI* + Br*": 6}, "formation_energy_eV": {"reaction": "HBr(g) + SiH4(g) + HI(g) → SiBrI* + 3 H2(g)", "rev-vdW-DF2": -3.41, "r²SCAN+rVV10": -3.29, "optB88-vdW": -3.38, "RPBE": -2.18, "range": "1.23 eV, 40% of their mean size (0.12 eV without RPBE)", "signs": "agree"}, "in_rev-vdW-DF2": {"bonded": "Br to 1 Mo; Si to 1 Mo and 2 Si; I to 1 Mo", "bonds_to_the_slab_Å": {"Br1–Mo(s)": [2.63], "Si2–Si(s)": [2.36, 2.36], "Si2–Mo(s)": [3.13], "I3–Mo(s)": [2.81]}, "own_bonds_Å": {"Br1–Si2": 2.61, "Si2–I3": 2.86}, "bader_charge_e": -0.5, "bader_charges_e": {"Br1": -0.5, "Si2": 0.36, "I3": -0.36}, "work_function_eV": {"clean": 4.45, "with_it": 4.87}, "d_band_centre_of_the_bonded_atoms_when_clean_eV": -0.11, "largest_move_of_a_slab_atom_Å": 0.18, "wavenumbers_cm-1": "28 42 58 81 109 138 179 243 287", "poses_and_their_eV_above_it_on_the_structures_mesh": [["Br to 1 Mo; Si to 1 Mo and 2 Si; I to 1 Mo", 0.0], ["Si to 1 Mo and 1 Si; I to 1 Mo", 0.4]], "structure_Å": "Br1 0.00 0.00 2.58; Si2 0.48 2.51 2.07; I3 1.01 5.24 2.74; Mo(s) 0.05 0.24 -0.04; Si(s) 1.84 2.32 0.15; Si(s) -0.85 2.84 0.15; Mo(s) 0.94 4.89 -0.05"}, "doubts": ["Some of these results are doubtful; see the notes after them."], "notes_on_the_results": {"doubts": ["In DFT 2 of its 5 starts didn't stay whole, and the lowest of those became SiBr* + I*, so this minimum may be a high and short-lived one, whose energy is no guide to how strongly the face binds it."]}, "run_times": ["a search for a fragment's poses with the learned potential PET-MAD (87 atoms): 618 s on 16 vCPUs (Intel Xeon).", "relaxations with a learned potential, and not DFT (87 atoms): 21 s on one shared H100.", "rev-vdW-DF2 relaxation of a slab, 6 runs (84 to 87 atoms): 23 to 149 s each on 16 vCPUs (AMD EPYC, Intel Xeon).", "rev-vdW-DF2 single point on a slab, with a search for lower electronic states, 3 runs (84 to 87 atoms): 35 to 328 s each on 16 vCPUs (AMD EPYC, Intel Xeon).", "r²SCAN+rVV10 single point on a slab, with a search for lower electronic states, 2 runs (84 to 87 atoms): 251 to 360 s each on 16 vCPUs (Intel Xeon).", "optB88-vdW single point on a slab, with a search for lower electronic states, 2 runs (84 to 87 atoms): 60 to 63 s each on 16 vCPUs (Intel Xeon).", "RPBE single point on a slab, with a search for lower electronic states, 2 runs (84 to 87 atoms): 33 to 101 s each on 16 vCPUs (AMD EPYC, Intel Xeon).", "rev-vdW-DF2 force constants of an adsorbate by finite differences in the DFT code (87 atoms): 361 s on 16 vCPUs (Intel Xeon)."]}